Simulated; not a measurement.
{"series": "one dangling bond's passivants (at H77, a dangling bond on N, backed by two Si) in a stack of SiO₂ on Si₃N₄, by the passivant", "what_changes": "the passivant", "about": "These values are gathered from the members' own records, and the series may have further members that aren't given here. A pair of members is compared in the methods that have both. The methods disagree on it if two put it in opposite orders, each by more than any stated margin, and it's otherwise too close to tell if one is within that margin. Signs are counted likewise. A percentage is null where the mean size is within the margin. Agreement between methods doesn't show that they're right.", "quantities": [{"quantity": "the binding energy against the free atoms or radicals, in eV, with the Fermi level at mid-gap in amorphous Si₃N₄", "methods_and_checks": ["Plane-wave PAW DFT, with waves that fade out about a cutoff of 510 eV and end at 561, the one k-point (¼, ¼, ¼) and 0.01 eV of Gaussian smearing. The meta-GGA r²SCAN and the screened hybrid HSE06 each relaxed all the atoms, at a fixed lattice. The learned potential PET-MAD proposed the forms. Each defect is in its lowest held charge, and a group such as OH is whole unless a note says otherwise. A layer's band edges are calculated apart, in the same functional on a k-mesh, and lined up by the potential at its inner atoms. They are the bulk material's, and lack a thin layer's confinement, though a monolayer's are those of the lone sheet. A crystal's have r²SCAN's shift from spin–orbit coupling, which nothing else has, and a glass's lie in the tails of its bands. Against 10 measured activation energies of H₂'s reaction with dangling bonds and of the H's loss, with zero-point terms, HSE06 was 0.35 eV off on average (16% of their size). That missed our marks, but beat predicting no change between like cases. The others' mean misses were: HISS 0.36 eV (17%), r²SCAN 0.39 eV (18%). At the Si and Ge of a channel, its barriers counted from H₂ in the gas were on average 0.33 eV too low (21%), and its energies to free an H atom 0.48 eV too high (18%). Some of the measured barriers count from H₂ dissolved in the oxide, which could move that first error by 0.1 eV (6%) either way. Those are all in Si, SiGe, SiC or SiO₂, and no other material's, passivant's or step's energy was checked. r²SCAN's anharmonic X–H stretches were on average 2.6% from 12 measured ones, some of them on free surfaces. That failed our check, as it did no better between like cases than predicting no change. Against 10 measured levels of dangling bonds at Si and SiC under SiO₂, HSE06 was 0.58 eV off on average (28% of the gap). That failed our check, as it did no better between like cases than predicting no change. On Si its +1/0 levels were on average 0.31 eV too low (28%), and its 0/−1 levels 0.13 eV too high (12%). On SiC those of a C adatom over a second-layer C, which may not be the measured centre, were 2.01 eV too high (62%). Against 46 measured levels of main-group defects in bulk crystals, placed in the middle of such stacks' channels, HSE06 gave a value for 43, and was 0.13 eV off on average (7% of the gap). That missed our marks, but beat predicting no change between like cases. Against 24 measured levels of transition metals placed likewise, HSE06 was 0.18 eV off on average (13% of the gap). That passed our check. Against 9 measured levels in insulators, which are less surely assigned, HSE06 gave a value for 7, and was 0.54 eV off on average (8% of the insulator's calculated gap), mostly too low. That missed our marks, but beat predicting no change between like cases. Against 36 measured valence offsets at insulators, HSE06 was 0.73 eV off on average (36% of their size), mostly too low. That missed our marks, but beat predicting no change between like cases. HSE06's isotropic hyperfine couplings were a median of 22% from 9 measured ones. That missed our marks, but beat predicting no change between like cases. For SiO₂ on Si₃N₄, the HSE06 barrier for holes from amorphous Si₃N₄ into amorphous SiO₂, as a mean over its interfaces, is 0.28 eV (11%) under one laboratory's measurement. At the nitride's K centre (a dangling bond on Si with three N behind it), HSE06 had the neutral's spin on that Si, as measured, at 6 of 6 sites, and the measured negative U at 2 of 6 sites (with no value at 1). The mean of its two levels was 1.22 eV too low (27% of the gap). This is no independent check. "], "members": [{"member": "Cl", "note": "At mid-gap HSE06 has the charge −1 when bare, and −2 with the passivant. The stack was built round an H atom at this site, so a larger passivant may have less room than one that was there as the insulator grew. In HSE06's charge +1 the passivant has left the defect's own atoms, and bonds to Si172. In HSE06's charge 0 the passivant has left the defect's own atoms, and bonds to Si172. In HSE06's charge −1 the passivant has left the defect's own atoms, and bonds to Si172. In HSE06's charge −2 the passivant has left the defect's own atoms, and bonds to Si172. With the passivant: In HSE06's charge +1, 0, −1 and −2 every held start rebonded, so that the defect left the site at which it was made, or spread into the glass. With the passivant: In r²SCAN charge 0 is the lowest in part of the gap, by its relaxation alone, once the defect has moved to a site nearby, which isn't counted here.", "HSE06": 2.03, "HISS": 1.81, "r²SCAN": 2.56}, {"member": "H", "note": "At mid-gap HSE06 has the charge −1 when bare, and 0 with the passivant. ", "HSE06": 3.66, "HISS": 3.84, "r²SCAN": 3.44}], "agreement": {"margin": 0.05, "all methods": {"on_each_member's_sign": {"agree": 2, "disagree": 0}, "on_each_pair's_order": {"agree": 1, "disagree": 0}}, "HISS against HSE06": {"on_each_member's_sign": {"agree": 2, "disagree": 0}, "on_each_pair's_order": {"agree": 1, "disagree": 0}, "mean_difference": -0.02, "mean_absolute_difference_as_percent_of_the_mean_size": 7.0, "mean_absolute_difference_in_changes_between_members_as_percent_of_their_mean_size": 24.5}, "r²SCAN against HSE06": {"on_each_member's_sign": {"agree": 2, "disagree": 0}, "on_each_pair's_order": {"agree": 1, "disagree": 0}, "mean_difference": 0.155, "mean_absolute_difference_as_percent_of_the_mean_size": 13.2, "mean_absolute_difference_in_changes_between_members_as_percent_of_their_mean_size": 46.0}}}, {"quantity": "the energy that passivation takes up, in eV, with atoms exchanged with their elements and the Fermi level at mid-gap in amorphous Si₃N₄", "methods_and_checks": ["Plane-wave PAW DFT, with waves that fade out about a cutoff of 510 eV and end at 561, the one k-point (¼, ¼, ¼) and 0.01 eV of Gaussian smearing. The meta-GGA r²SCAN and the screened hybrid HSE06 each relaxed all the atoms, at a fixed lattice. The learned potential PET-MAD proposed the forms. Each defect is in its lowest held charge, and a group such as OH is whole unless a note says otherwise. A layer's band edges are calculated apart, in the same functional on a k-mesh, and lined up by the potential at its inner atoms. They are the bulk material's, and lack a thin layer's confinement, though a monolayer's are those of the lone sheet. A crystal's have r²SCAN's shift from spin–orbit coupling, which nothing else has, and a glass's lie in the tails of its bands. Against 10 measured activation energies of H₂'s reaction with dangling bonds and of the H's loss, with zero-point terms, HSE06 was 0.35 eV off on average (16% of their size). That missed our marks, but beat predicting no change between like cases. The others' mean misses were: HISS 0.36 eV (17%), r²SCAN 0.39 eV (18%). At the Si and Ge of a channel, its barriers counted from H₂ in the gas were on average 0.33 eV too low (21%), and its energies to free an H atom 0.48 eV too high (18%). Some of the measured barriers count from H₂ dissolved in the oxide, which could move that first error by 0.1 eV (6%) either way. Those are all in Si, SiGe, SiC or SiO₂, and no other material's, passivant's or step's energy was checked. r²SCAN's anharmonic X–H stretches were on average 2.6% from 12 measured ones, some of them on free surfaces. That failed our check, as it did no better between like cases than predicting no change. Against 10 measured levels of dangling bonds at Si and SiC under SiO₂, HSE06 was 0.58 eV off on average (28% of the gap). That failed our check, as it did no better between like cases than predicting no change. On Si its +1/0 levels were on average 0.31 eV too low (28%), and its 0/−1 levels 0.13 eV too high (12%). On SiC those of a C adatom over a second-layer C, which may not be the measured centre, were 2.01 eV too high (62%). Against 46 measured levels of main-group defects in bulk crystals, placed in the middle of such stacks' channels, HSE06 gave a value for 43, and was 0.13 eV off on average (7% of the gap). That missed our marks, but beat predicting no change between like cases. Against 24 measured levels of transition metals placed likewise, HSE06 was 0.18 eV off on average (13% of the gap). That passed our check. Against 9 measured levels in insulators, which are less surely assigned, HSE06 gave a value for 7, and was 0.54 eV off on average (8% of the insulator's calculated gap), mostly too low. That missed our marks, but beat predicting no change between like cases. Against 36 measured valence offsets at insulators, HSE06 was 0.73 eV off on average (36% of their size), mostly too low. That missed our marks, but beat predicting no change between like cases. HSE06's isotropic hyperfine couplings were a median of 22% from 9 measured ones. That missed our marks, but beat predicting no change between like cases. For SiO₂ on Si₃N₄, the HSE06 barrier for holes from amorphous Si₃N₄ into amorphous SiO₂, as a mean over its interfaces, is 0.28 eV (11%) under one laboratory's measurement. At the nitride's K centre (a dangling bond on Si with three N behind it), HSE06 had the neutral's spin on that Si, as measured, at 6 of 6 sites, and the measured negative U at 2 of 6 sites (with no value at 1). The mean of its two levels was 1.22 eV too low (27% of the gap). This is no independent check. "], "members": [{"member": "Cl", "note": "At mid-gap HSE06 has the charge −1 when bare, and −2 with the passivant. The stack was built round an H atom at this site, so a larger passivant may have less room than one that was there as the insulator grew. In HSE06's charge +1 the passivant has left the defect's own atoms, and bonds to Si172. In HSE06's charge 0 the passivant has left the defect's own atoms, and bonds to Si172. In HSE06's charge −1 the passivant has left the defect's own atoms, and bonds to Si172. In HSE06's charge −2 the passivant has left the defect's own atoms, and bonds to Si172. With the passivant: In HSE06's charge +1, 0, −1 and −2 every held start rebonded, so that the defect left the site at which it was made, or spread into the glass. With the passivant: In r²SCAN charge 0 is the lowest in part of the gap, by its relaxation alone, once the defect has moved to a site nearby, which isn't counted here.", "HSE06": -0.72, "HISS": -0.6, "r²SCAN": -1.27}, {"member": "H", "note": "At mid-gap HSE06 has the charge −1 when bare, and 0 with the passivant. ", "HSE06": -1.39, "HISS": -1.58, "r²SCAN": -1.11}, {"member": "S in place of the N", "note": "At mid-gap HSE06 has the charge −1 when bare, and 0 with the passivant. ", "HSE06": 0.57, "HISS": 0.51, "r²SCAN": 0.94}, {"member": "Se in place of the N", "note": "At mid-gap HSE06 has the charge −1 when bare, and 0 with the passivant. With the passivant: In HSE06's charge −1 and −2 every held start rebonded, so that the defect left the site at which it was made, or spread into the glass. A level to a charge that stayed includes that rearrangement, which needn't be undone when the carrier returns. With the passivant: In charge −2 the atoms ended in different forms in HSE06 and r²SCAN, so part of their difference is one of structure.", "HSE06": 1.76, "HISS": 1.74, "r²SCAN": 2.16}], "agreement": {"margin": 0.05, "all methods": {"on_each_member's_sign": {"agree": 4, "disagree": 0}, "on_each_pair's_order": {"agree": 5, "disagree": 1}}, "HISS against HSE06": {"on_each_member's_sign": {"agree": 4, "disagree": 0}, "on_each_pair's_order": {"agree": 6, "disagree": 0}, "mean_difference": -0.0375, "mean_absolute_difference_as_percent_of_the_mean_size": 8.8, "mean_absolute_difference_in_changes_between_members_as_percent_of_their_mean_size": 9.0}, "r²SCAN against HSE06": {"on_each_member's_sign": {"agree": 4, "disagree": 0}, "on_each_pair's_order": {"agree": 5, "disagree": 1}, "mean_difference": 0.125, "mean_absolute_difference_as_percent_of_the_mean_size": 36.0, "mean_absolute_difference_in_changes_between_members_as_percent_of_their_mean_size": 27.4}}}, {"quantity": "the level +1/0 with the passivant, in eV over the valence edge of amorphous Si₃N₄", "methods_and_checks": ["Plane-wave PAW DFT, with waves that fade out about a cutoff of 510 eV and end at 561, the one k-point (¼, ¼, ¼) and 0.01 eV of Gaussian smearing. The meta-GGA r²SCAN and the screened hybrid HSE06 each relaxed all the atoms, at a fixed lattice. The learned potential PET-MAD proposed the forms. Each defect is in its lowest held charge, and a group such as OH is whole unless a note says otherwise. A layer's band edges are calculated apart, in the same functional on a k-mesh, and lined up by the potential at its inner atoms. They are the bulk material's, and lack a thin layer's confinement, though a monolayer's are those of the lone sheet. A crystal's have r²SCAN's shift from spin–orbit coupling, which nothing else has, and a glass's lie in the tails of its bands. Against 10 measured activation energies of H₂'s reaction with dangling bonds and of the H's loss, with zero-point terms, HSE06 was 0.35 eV off on average (16% of their size). That missed our marks, but beat predicting no change between like cases. The others' mean misses were: HISS 0.36 eV (17%), r²SCAN 0.39 eV (18%). At the Si and Ge of a channel, its barriers counted from H₂ in the gas were on average 0.33 eV too low (21%), and its energies to free an H atom 0.48 eV too high (18%). Some of the measured barriers count from H₂ dissolved in the oxide, which could move that first error by 0.1 eV (6%) either way. Those are all in Si, SiGe, SiC or SiO₂, and no other material's, passivant's or step's energy was checked. r²SCAN's anharmonic X–H stretches were on average 2.6% from 12 measured ones, some of them on free surfaces. That failed our check, as it did no better between like cases than predicting no change. Against 10 measured levels of dangling bonds at Si and SiC under SiO₂, HSE06 was 0.58 eV off on average (28% of the gap). That failed our check, as it did no better between like cases than predicting no change. On Si its +1/0 levels were on average 0.31 eV too low (28%), and its 0/−1 levels 0.13 eV too high (12%). On SiC those of a C adatom over a second-layer C, which may not be the measured centre, were 2.01 eV too high (62%). Against 46 measured levels of main-group defects in bulk crystals, placed in the middle of such stacks' channels, HSE06 gave a value for 43, and was 0.13 eV off on average (7% of the gap). That missed our marks, but beat predicting no change between like cases. Against 24 measured levels of transition metals placed likewise, HSE06 was 0.18 eV off on average (13% of the gap). That passed our check. Against 9 measured levels in insulators, which are less surely assigned, HSE06 gave a value for 7, and was 0.54 eV off on average (8% of the insulator's calculated gap), mostly too low. That missed our marks, but beat predicting no change between like cases. Against 36 measured valence offsets at insulators, HSE06 was 0.73 eV off on average (36% of their size), mostly too low. That missed our marks, but beat predicting no change between like cases. HSE06's isotropic hyperfine couplings were a median of 22% from 9 measured ones. That missed our marks, but beat predicting no change between like cases. For SiO₂ on Si₃N₄, the HSE06 barrier for holes from amorphous Si₃N₄ into amorphous SiO₂, as a mean over its interfaces, is 0.28 eV (11%) under one laboratory's measurement. At the nitride's K centre (a dangling bond on Si with three N behind it), HSE06 had the neutral's spin on that Si, as measured, at 6 of 6 sites, and the measured negative U at 2 of 6 sites (with no value at 1). The mean of its two levels was 1.22 eV too low (27% of the gap). This is no independent check. "], "members": [{"member": "Cl", "note": "The stack was built round an H atom at this site, so a larger passivant may have less room than one that was there as the insulator grew. In HSE06's charge +1 the passivant has left the defect's own atoms, and bonds to Si172. In HSE06's charge 0 the passivant has left the defect's own atoms, and bonds to Si172. In HSE06's charge −1 the passivant has left the defect's own atoms, and bonds to Si172. In HSE06's charge −2 the passivant has left the defect's own atoms, and bonds to Si172. With the passivant: In HSE06's charge +1, 0, −1 and −2 every held start rebonded, so that the defect left the site at which it was made, or spread into the glass. With the passivant: In r²SCAN charge 0 is the lowest in part of the gap, by its relaxation alone, once the defect has moved to a site nearby, which isn't counted here.", "HSE06": 0.51, "HISS": 1.08}, {"member": "S in place of the N", "HSE06": -0.14, "HISS": 0.1, "TASK": -0.65}, {"member": "Se in place of the N", "note": "With the passivant: In HSE06's charge −1 and −2 every held start rebonded, so that the defect left the site at which it was made, or spread into the glass. A level to a charge that stayed includes that rearrangement, which needn't be undone when the carrier returns. With the passivant: In charge −2 the atoms ended in different forms in HSE06 and r²SCAN, so part of their difference is one of structure.", "HSE06": 0.3, "HISS": 0.57, "TASK": -0.28, "r²SCAN": -0.17}], "agreement": {"margin": 0.05, "HISS against HSE06": {"on_each_member's_sign": {"agree": 2, "disagree": 1}, "on_each_pair's_order": {"agree": 3, "disagree": 0}, "mean_difference": 0.36, "mean_absolute_difference_as_percent_of_the_mean_size": 113.7, "mean_absolute_difference_in_changes_between_members_as_percent_of_their_mean_size": 50.8}, "TASK against HSE06": {"on_each_member's_sign": {"agree": 1, "disagree": 1}, "on_each_pair's_order": {"agree": 1, "disagree": 0}, "mean_difference": -0.545, "mean_absolute_difference_as_percent_of_the_mean_size": 247.7, "mean_absolute_difference_in_changes_between_members_as_percent_of_their_mean_size": 15.9}}}, {"quantity": "the level 0/−1 with the passivant, in eV over the valence edge of amorphous Si₃N₄", "methods_and_checks": ["Plane-wave PAW DFT, with waves that fade out about a cutoff of 510 eV and end at 561, the one k-point (¼, ¼, ¼) and 0.01 eV of Gaussian smearing. The meta-GGA r²SCAN and the screened hybrid HSE06 each relaxed all the atoms, at a fixed lattice. The learned potential PET-MAD proposed the forms. Each defect is in its lowest held charge, and a group such as OH is whole unless a note says otherwise. A layer's band edges are calculated apart, in the same functional on a k-mesh, and lined up by the potential at its inner atoms. They are the bulk material's, and lack a thin layer's confinement, though a monolayer's are those of the lone sheet. A crystal's have r²SCAN's shift from spin–orbit coupling, which nothing else has, and a glass's lie in the tails of its bands. Against 10 measured activation energies of H₂'s reaction with dangling bonds and of the H's loss, with zero-point terms, HSE06 was 0.35 eV off on average (16% of their size). That missed our marks, but beat predicting no change between like cases. The others' mean misses were: HISS 0.36 eV (17%), r²SCAN 0.39 eV (18%). At the Si and Ge of a channel, its barriers counted from H₂ in the gas were on average 0.33 eV too low (21%), and its energies to free an H atom 0.48 eV too high (18%). Some of the measured barriers count from H₂ dissolved in the oxide, which could move that first error by 0.1 eV (6%) either way. Those are all in Si, SiGe, SiC or SiO₂, and no other material's, passivant's or step's energy was checked. r²SCAN's anharmonic X–H stretches were on average 2.6% from 12 measured ones, some of them on free surfaces. That failed our check, as it did no better between like cases than predicting no change. Against 10 measured levels of dangling bonds at Si and SiC under SiO₂, HSE06 was 0.58 eV off on average (28% of the gap). That failed our check, as it did no better between like cases than predicting no change. On Si its +1/0 levels were on average 0.31 eV too low (28%), and its 0/−1 levels 0.13 eV too high (12%). On SiC those of a C adatom over a second-layer C, which may not be the measured centre, were 2.01 eV too high (62%). Against 46 measured levels of main-group defects in bulk crystals, placed in the middle of such stacks' channels, HSE06 gave a value for 43, and was 0.13 eV off on average (7% of the gap). That missed our marks, but beat predicting no change between like cases. Against 24 measured levels of transition metals placed likewise, HSE06 was 0.18 eV off on average (13% of the gap). That passed our check. Against 9 measured levels in insulators, which are less surely assigned, HSE06 gave a value for 7, and was 0.54 eV off on average (8% of the insulator's calculated gap), mostly too low. That missed our marks, but beat predicting no change between like cases. Against 36 measured valence offsets at insulators, HSE06 was 0.73 eV off on average (36% of their size), mostly too low. That missed our marks, but beat predicting no change between like cases. HSE06's isotropic hyperfine couplings were a median of 22% from 9 measured ones. That missed our marks, but beat predicting no change between like cases. For SiO₂ on Si₃N₄, the HSE06 barrier for holes from amorphous Si₃N₄ into amorphous SiO₂, as a mean over its interfaces, is 0.28 eV (11%) under one laboratory's measurement. At the nitride's K centre (a dangling bond on Si with three N behind it), HSE06 had the neutral's spin on that Si, as measured, at 6 of 6 sites, and the measured negative U at 2 of 6 sites (with no value at 1). The mean of its two levels was 1.22 eV too low (27% of the gap). This is no independent check. "], "members": [{"member": "Cl", "note": "The stack was built round an H atom at this site, so a larger passivant may have less room than one that was there as the insulator grew. In HSE06's charge +1 the passivant has left the defect's own atoms, and bonds to Si172. In HSE06's charge 0 the passivant has left the defect's own atoms, and bonds to Si172. In HSE06's charge −1 the passivant has left the defect's own atoms, and bonds to Si172. In HSE06's charge −2 the passivant has left the defect's own atoms, and bonds to Si172. With the passivant: In HSE06's charge +1, 0, −1 and −2 every held start rebonded, so that the defect left the site at which it was made, or spread into the glass. With the passivant: In r²SCAN charge 0 is the lowest in part of the gap, by its relaxation alone, once the defect has moved to a site nearby, which isn't counted here.", "HSE06": 0.64, "HISS": 1.02, "TASK": 0.1}, {"member": "Se in place of the N", "note": "In HSE06 these two charges are never the lowest together. With the passivant: In HSE06's charge −1 and −2 every held start rebonded, so that the defect left the site at which it was made, or spread into the glass. A level to a charge that stayed includes that rearrangement, which needn't be undone when the carrier returns. With the passivant: In charge −2 the atoms ended in different forms in HSE06 and r²SCAN, so part of their difference is one of structure.", "HSE06": 3.42, "HISS": 4.21, "TASK": 2.76, "r²SCAN": 2.56}], "agreement": {"margin": 0.05, "HISS against HSE06": {"on_each_member's_sign": {"agree": 2, "disagree": 0}, "on_each_pair's_order": {"agree": 1, "disagree": 0}, "mean_difference": 0.585, "mean_absolute_difference_as_percent_of_the_mean_size": 28.8, "mean_absolute_difference_in_changes_between_members_as_percent_of_their_mean_size": 14.7}, "TASK against HSE06": {"on_each_member's_sign": {"agree": 2, "disagree": 0}, "on_each_pair's_order": {"agree": 1, "disagree": 0}, "mean_difference": -0.6, "mean_absolute_difference_as_percent_of_the_mean_size": 29.6, "mean_absolute_difference_in_changes_between_members_as_percent_of_their_mean_size": 4.3}}}, {"quantity": "the level −1/−2 with the passivant, in eV over the valence edge of amorphous Si₃N₄", "methods_and_checks": ["Plane-wave PAW DFT, with waves that fade out about a cutoff of 510 eV and end at 561, the one k-point (¼, ¼, ¼) and 0.01 eV of Gaussian smearing. The meta-GGA r²SCAN and the screened hybrid HSE06 each relaxed all the atoms, at a fixed lattice. The learned potential PET-MAD proposed the forms. Each defect is in its lowest held charge, and a group such as OH is whole unless a note says otherwise. A layer's band edges are calculated apart, in the same functional on a k-mesh, and lined up by the potential at its inner atoms. They are the bulk material's, and lack a thin layer's confinement, though a monolayer's are those of the lone sheet. A crystal's have r²SCAN's shift from spin–orbit coupling, which nothing else has, and a glass's lie in the tails of its bands. Against 10 measured activation energies of H₂'s reaction with dangling bonds and of the H's loss, with zero-point terms, HSE06 was 0.35 eV off on average (16% of their size). That missed our marks, but beat predicting no change between like cases. The others' mean misses were: HISS 0.36 eV (17%), r²SCAN 0.39 eV (18%). At the Si and Ge of a channel, its barriers counted from H₂ in the gas were on average 0.33 eV too low (21%), and its energies to free an H atom 0.48 eV too high (18%). Some of the measured barriers count from H₂ dissolved in the oxide, which could move that first error by 0.1 eV (6%) either way. Those are all in Si, SiGe, SiC or SiO₂, and no other material's, passivant's or step's energy was checked. r²SCAN's anharmonic X–H stretches were on average 2.6% from 12 measured ones, some of them on free surfaces. That failed our check, as it did no better between like cases than predicting no change. Against 10 measured levels of dangling bonds at Si and SiC under SiO₂, HSE06 was 0.58 eV off on average (28% of the gap). That failed our check, as it did no better between like cases than predicting no change. On Si its +1/0 levels were on average 0.31 eV too low (28%), and its 0/−1 levels 0.13 eV too high (12%). On SiC those of a C adatom over a second-layer C, which may not be the measured centre, were 2.01 eV too high (62%). Against 46 measured levels of main-group defects in bulk crystals, placed in the middle of such stacks' channels, HSE06 gave a value for 43, and was 0.13 eV off on average (7% of the gap). That missed our marks, but beat predicting no change between like cases. Against 24 measured levels of transition metals placed likewise, HSE06 was 0.18 eV off on average (13% of the gap). That passed our check. Against 9 measured levels in insulators, which are less surely assigned, HSE06 gave a value for 7, and was 0.54 eV off on average (8% of the insulator's calculated gap), mostly too low. That missed our marks, but beat predicting no change between like cases. Against 36 measured valence offsets at insulators, HSE06 was 0.73 eV off on average (36% of their size), mostly too low. That missed our marks, but beat predicting no change between like cases. HSE06's isotropic hyperfine couplings were a median of 22% from 9 measured ones. That missed our marks, but beat predicting no change between like cases. For SiO₂ on Si₃N₄, the HSE06 barrier for holes from amorphous Si₃N₄ into amorphous SiO₂, as a mean over its interfaces, is 0.28 eV (11%) under one laboratory's measurement. At the nitride's K centre (a dangling bond on Si with three N behind it), HSE06 had the neutral's spin on that Si, as measured, at 6 of 6 sites, and the measured negative U at 2 of 6 sites (with no value at 1). The mean of its two levels was 1.22 eV too low (27% of the gap). This is no independent check. "], "members": [{"member": "Cl", "note": "The stack was built round an H atom at this site, so a larger passivant may have less room than one that was there as the insulator grew. In HSE06's charge +1 the passivant has left the defect's own atoms, and bonds to Si172. In HSE06's charge 0 the passivant has left the defect's own atoms, and bonds to Si172. In HSE06's charge −1 the passivant has left the defect's own atoms, and bonds to Si172. In HSE06's charge −2 the passivant has left the defect's own atoms, and bonds to Si172. With the passivant: In HSE06's charge +1, 0, −1 and −2 every held start rebonded, so that the defect left the site at which it was made, or spread into the glass. With the passivant: In r²SCAN charge 0 is the lowest in part of the gap, by its relaxation alone, once the defect has moved to a site nearby, which isn't counted here.", "HSE06": 1.29, "HISS": 1.79, "TASK": 0.72, "r²SCAN": 0.76}, {"member": "Se in place of the N", "note": "In HSE06 these two charges are never the lowest together. With the passivant: In HSE06's charge −1 and −2 every held start rebonded, so that the defect left the site at which it was made, or spread into the glass. A level to a charge that stayed includes that rearrangement, which needn't be undone when the carrier returns. With the passivant: In charge −2 the atoms ended in different forms in HSE06 and r²SCAN, so part of their difference is one of structure.", "HSE06": 2.56, "HISS": 3.14, "TASK": 2.11, "r²SCAN": 1.95}], "agreement": {"margin": 0.05, "HISS against HSE06": {"on_each_member's_sign": {"agree": 2, "disagree": 0}, "on_each_pair's_order": {"agree": 1, "disagree": 0}, "mean_difference": 0.54, "mean_absolute_difference_as_percent_of_the_mean_size": 28.1, "mean_absolute_difference_in_changes_between_members_as_percent_of_their_mean_size": 6.3}, "TASK against HSE06": {"on_each_member's_sign": {"agree": 2, "disagree": 0}, "on_each_pair's_order": {"agree": 1, "disagree": 0}, "mean_difference": -0.51, "mean_absolute_difference_as_percent_of_the_mean_size": 26.5, "mean_absolute_difference_in_changes_between_members_as_percent_of_their_mean_size": 9.4}, "r²SCAN against HSE06": {"on_each_member's_sign": {"agree": 2, "disagree": 0}, "on_each_pair's_order": {"agree": 1, "disagree": 0}, "mean_difference": -0.57, "mean_absolute_difference_as_percent_of_the_mean_size": 29.6, "mean_absolute_difference_in_changes_between_members_as_percent_of_their_mean_size": 6.3}}}]}